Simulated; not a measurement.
{"material": "arsenene on SnSe", "family": "stacked monolayers of unlike semiconductors", "design": {"first": "SnSe", "second": "arsenene"}, "what": "The band offsets of one monolayer on another. The barrier for an electron is the second sheet's conduction edge less the first's, and for a hole the first's valence edge less the second's. Where a sheet's two faces are of different elements, the one named last faces the other sheet. A polar sheet's free structure may be given either way up. No sheet's stability was tested. Structures are Cartesian, in Å.", "method": "Each free sheet is relaxed in r²SCAN+rVV10 within its structure type, after a rough relaxation in PBEsol. Its band edges against the vacuum are HSE06's, with r²SCAN's shift by spin–orbit coupling. A slightly strained common cell, relaxed in r²SCAN+rVV10, adds the dipole that joining makes. It stands for a twisted or incommensurate stack, on which the spacing and binding depend. The sheets' mixing of states and screening of each other are left out, as are excitons, and an alloy is one ordered cell. All is in VASP, without spin polarisation.", "check_against_measurements": {"summary": "No barrier for electrons was scored against a measurement in this family. Five between dichalcogenides of Mo, W or Pt were missed by 0.07 eV on average (Baranowski 2017, Li 2021, Catanzaro 2023, Zhao 2024, Zhang 2025). The one that was found for another sheet, from MoS₂ into BN, is converted from two measurements for holes that disagree (Xing 2020, Huberich 2026), and the calculation is 1.3 eV under their mean. The barrier for holes failed its check, mostly through doubtful measurements that it missed by up to 2.8 eV, as from WSe₂ into SnS₂ (Zribi 2019). It was 0.4 to 0.5 eV too small into BN from three dichalcogenides (Ulstrup 2019, Sushko 2020, Magorrian 2022), and 0.4 too large from MoSe₂ into PbI₂ (Xiao 2020). From WS₂ into GaS it is 0.97 eV, against 0.58 for stoichiometric GaS and 0.92 for a sulphur-poor film (Lu 2021). The least change below is a guess from those misses. No binding energy was checked.", "properties": {"barrier for electrons": {"bar": "unchecked", "least_change_taken_as_resolved": "0.6 eV"}}, "failed": {"barrier for holes": "an error in a change of 1.12 eV, against a bar of 0.35 and 1.07 for predicting no change, mostly through three doubtful measurements among nine"}}, "caution": "Some of these results are doubtful; see the notes after them.", "first": {"name": "SnSe", "formula": "SnSe", "structure_type": "puckered, like black phosphorus", "edges_against_the_facing_vacuum_eV": {"r2SCAN": {"valence": -4.606, "conduction": -3.235}, "HSE06": {"valence": -4.74, "conduction": -3.15}, "HSE06_with_spin_orbit_shift": {"valence": -4.735, "conduction": -3.224}}, "edges_in_this_cell's_zone": ["0.56 Å⁻¹ from Γ", "0.63 Å⁻¹ from Γ"], "gap_eV": 1.51, "least_direct_gap_eV": 1.711, "vacuum_rise_from_far_to_facing_side_eV": -0.0, "before_relaxing": {"symbols": ["Sn", "Se", "Sn", "Se"], "cell": [[4.2735, 0.0, 0.0], [0.0, 4.7138, 0.0], [0.0, 0.0, 16.7454]], "positions": [[0.0, 0.188552, 9.7454], [2.13675, 2.168348, 9.7454], [2.13675, 2.545452, 7.0], [0.0, -0.188552, 7.0]]}, "relaxed": {"symbols": ["Sn", "Se", "Sn", "Se"], "cell": [[4.174051, 0.0, 0.0], [0.0, 4.486078, 0.0], [0.0, 0.0, 16.911539]], "positions": [[0.0, 0.180593, 9.911539], [2.087026, 2.062446, 9.670984], [2.087026, 2.423632, 7.0], [0.0, 4.305485, 7.240555]]}}, "second": {"name": "arsenene", "formula": "As", "structure_type": "a buckled honeycomb", "edges_against_the_facing_vacuum_eV": {"r2SCAN": {"valence": -5.662, "conduction": -3.724}, "HSE06": {"valence": -5.839, "conduction": -3.596}, "HSE06_with_spin_orbit_shift": {"valence": -5.713, "conduction": -3.596}}, "edges_in_this_cell's_zone": ["Γ", "0.68 Å⁻¹ from Γ"], "gap_eV": 2.117, "least_direct_gap_eV": 2.726, "vacuum_rise_from_far_to_facing_side_eV": 0.0, "before_relaxing": {"symbols": ["As", "As"], "cell": [[3.5224, 0.0, 0.0], [-1.7612, 3.050488, 0.0], [0.0, 0.0, 15.236379]], "positions": [[0.0, 0.0, 7.0], [0.0, 2.033659, 8.236379]]}, "relaxed": {"symbols": ["As", "As"], "cell": [[3.564019, 0.0, 0.0], [-1.78201, 3.086531, 0.0], [0.0, 0.0, 15.377451]], "positions": [[0.0, 0.0, 7.0], [0.0, 2.057687, 8.377451]]}}, "alignment": "type II, with electrons in arsenene and holes in SnSe, 1.19 eV apart", "barriers_from_first_into_second_eV": {"electron": -0.323, "hole": 0.93}, "stack": {"principal_strains": [[-0.0035, -0.007], [0.0072, 0.0035]], "spacing_A": 3.294, "rigid_binding_meV_per_A2": 19.51, "rise_of_second_sheet_by_the_dipole_eV": 0.049, "before_relaxing": {"symbols": ["Sn", "Se", "Sn", "Se", "Sn", "Se", "Sn", "Se", "Sn", "Se", "Sn", "Se", "Sn", "Se", "Sn", "Se", "Sn", "Se", "Sn", "Se", "Sn", "Se", "Sn", "Se", "Sn", "Se", "Sn", "Se", "Sn", "Se", "Sn", "Se", "Sn", "Se", "Sn", "Se", "Sn", "Se", "Sn", "Se", "Sn", "Se", "Sn", "Se", "Sn", "Se", "Sn", "Se", "As", "As", "As", "As", "As", "As", "As", "As", "As", "As", "As", "As", "As", "As", "As", "As", "As", "As", "As", "As", "As", "As", "As", "As", "As", "As", "As", "As", "As", "As", "As", "As", "As", "As", "As", "As", "As", "As", "As", "As"], "cell": [[12.43445, 0.0, 0.0], [1e-06, 17.882311, 0.0], [0.0, 0.0, 22.15899]], "positions": [[0.0, 0.179969, 9.911539], [2.072409, 2.05532, 9.670984], [2.072409, 2.415258, 7.0], [0.0, 4.290609, 7.240555], [0.0, 4.650547, 9.911539], [2.072409, 6.525898, 9.670984], [2.072409, 6.885836, 7.0], [1e-06, 8.761187, 7.240555], [1e-06, 9.121125, 9.911539], [2.07241, 10.996476, 9.670984], [2.07241, 11.356414, 7.0], [1e-06, 13.231764, 7.240555], [1e-06, 13.591703, 9.911539], [2.07241, 15.467053, 9.670984], [2.07241, 15.826991, 7.0], [1e-06, 17.702342, 7.240555], [4.144817, 0.179969, 9.911539], [6.217226, 2.05532, 9.670984], [6.217226, 2.415258, 7.0], [4.144817, 4.290609, 7.240555], [4.144817, 4.650547, 9.911539], [6.217226, 6.525898, 9.670984], [6.217226, 6.885836, 7.0], [4.144817, 8.761187, 7.240555], [4.144817, 9.121125, 9.911539], [6.217226, 10.996476, 9.670984], [6.217226, 11.356414, 7.0], [4.144818, 13.231764, 7.240555], [4.144818, 13.591703, 9.911539], [6.217227, 15.467053, 9.670984], [6.217227, 15.826991, 7.0], [4.144818, 17.702342, 7.240555], [8.289633, 0.179969, 9.911539], [10.362042, 2.05532, 9.670984], [10.362042, 2.415258, 7.0], [8.289634, 4.290609, 7.240555], [8.289634, 4.650547, 9.911539], [10.362043, 6.525898, 9.670984], [10.362043, 6.885836, 7.0], [8.289634, 8.761187, 7.240555], [8.289634, 9.121125, 9.911539], [10.362043, 10.996476, 9.670984], [10.362043, 11.356414, 7.0], [8.289634, 13.231764, 7.240555], [8.289634, 13.591703, 9.911539], [10.362043, 15.467053, 9.670984], [10.362043, 15.826991, 7.0], [8.289635, 17.702342, 7.240555], [9.635838, 1.958231, 15.15899], [7.56343, 1.958231, 13.781539], [6.527225, 0.17, 15.15899], [4.454817, 0.17, 13.781539], [9.635838, 5.534693, 15.15899], [7.56343, 5.534694, 13.781539], [6.527225, 3.746462, 15.15899], [4.454817, 3.746463, 13.781539], [3.418613, 1.958231, 15.15899], [1.346205, 1.958231, 13.781539], [0.31, 0.17, 15.15899], [10.672042, 0.17, 13.781539], [9.635838, 9.111156, 15.15899], [7.56343, 9.111156, 13.781539], [6.527226, 7.322925, 15.15899], [4.454818, 7.322925, 13.781539], [3.418613, 5.534693, 15.15899], [1.346205, 5.534694, 13.781539], [0.31, 3.746462, 15.15899], [10.672042, 3.746463, 13.781539], [9.635839, 12.687618, 15.15899], [7.563431, 12.687618, 13.781539], [6.527226, 10.899387, 15.15899], [4.454818, 10.899387, 13.781539], [3.418613, 9.111156, 15.15899], [1.346205, 9.111156, 13.781539], [0.310001, 7.322925, 15.15899], [10.672043, 7.322925, 13.781539], [9.635839, 16.26408, 15.15899], [7.563431, 16.264081, 13.781539], [6.527226, 14.475849, 15.15899], [4.454818, 14.475849, 13.781539], [3.418614, 12.687618, 15.15899], [1.346206, 12.687618, 13.781539], [0.310001, 10.899387, 15.15899], [10.672043, 10.899387, 13.781539], [3.418614, 16.26408, 15.15899], [1.346206, 16.264081, 13.781539], [0.310001, 14.475849, 15.15899], [10.672043, 14.475849, 13.781539]]}, "relaxed": {"symbols": ["Sn", "Se", "Sn", "Se", "Sn", "Se", "Sn", "Se", "Sn", "Se", "Sn", "Se", "Sn", "Se", "Sn", "Se", "Sn", "Se", "Sn", "Se", "Sn", "Se", "Sn", "Se", "Sn", "Se", "Sn", "Se", "Sn", "Se", "Sn", "Se", "Sn", "Se", "Sn", "Se", "Sn", "Se", "Sn", "Se", "Sn", "Se", "Sn", "Se", "Sn", "Se", "Sn", "Se", "As", "As", "As", "As", "As", "As", "As", "As", "As", "As", "As", "As", "As", "As", "As", "As", "As", "As", "As", "As", "As", "As", "As", "As", "As", "As", "As", "As", "As", "As", "As", "As", "As", "As", "As", "As", "As", "As", "As", "As"], "cell": [[12.43445, 0.0, 0.0], [1e-06, 17.882311, 0.0], [0.0, 0.0, 21.648016]], "positions": [[12.446101, 0.175141, 9.967406], [2.089767, 2.092417, 9.695661], [2.080372, 2.404723, 7.012902], [12.435528, 4.292292, 7.274989], [12.442167, 4.640868, 9.963037], [2.057967, 6.578538, 9.720525], [2.072468, 6.884018, 7.032612], [-0.012037, 8.763873, 7.265992], [-0.019772, 9.112249, 9.955052], [2.05082, 11.005171, 9.739871], [2.07019, 11.347504, 7.041716], [-0.001534, 13.236161, 7.27058], [-0.016569, 13.587472, 9.958016], [2.081827, 15.459925, 9.715347], [2.076782, 15.808336, 7.021499], [0.01159, 17.705187, 7.281195], [4.130547, 0.147894, 9.881508], [6.189244, 2.073944, 9.735251], [6.207648, 2.39861, 7.037261], [4.149527, 4.306418, 7.220398], [4.13246, 4.655091, 9.913751], [6.238207, 6.550444, 9.739445], [6.223043, 6.870916, 7.041489], [4.152388, 8.769469, 7.280981], [4.142799, 9.124476, 9.97254], [6.249651, 11.007239, 9.743595], [6.226585, 11.341955, 7.043073], [4.150189, 13.227535, 7.242982], [4.142541, 13.562488, 9.947779], [6.201743, 15.476089, 9.738687], [6.210953, 15.810928, 7.037442], [4.14514, 17.7062, 7.178786], [8.290995, 0.182421, 9.974727], [10.369687, 2.063029, 9.731842], [10.360335, 2.408148, 7.036964], [8.280918, 4.286727, 7.25489], [8.292728, 4.626462, 9.955128], [10.354665, 6.515666, 9.701007], [10.359275, 6.867252, 7.009902], [8.293257, 8.764053, 7.206633], [8.311068, 9.09466, 9.907114], [10.353692, 11.040816, 9.678364], [10.358595, 11.344853, 7.0], [8.285966, 13.245518, 7.239312], [8.307052, 13.593899, 9.930295], [10.368224, 15.528244, 9.709638], [10.359943, 15.826052, 7.026433], [8.275462, 17.709626, 7.28515], [9.643748, 1.960342, 14.594385], [7.579846, 1.955631, 13.219032], [6.570194, 0.166971, 14.616553], [4.464598, 0.182666, 13.293054], [9.642636, 5.537243, 14.598391], [7.563413, 5.548956, 13.242155], [6.551948, 3.740596, 14.608587], [4.460043, 3.725087, 13.263657], [3.391079, 1.959824, 14.648016], [1.330916, 1.949796, 13.250771], [0.288811, 0.166513, 14.626256], [10.674256, 0.166927, 13.222096], [9.634088, 9.112073, 14.621592], [7.541718, 9.122822, 13.277814], [6.504706, 7.318689, 14.627401], [4.456236, 7.313763, 13.222852], [3.420595, 5.528772, 14.612395], [1.344905, 5.51688, 13.239114], [0.289889, 3.743921, 14.615912], [10.672825, 3.750539, 13.212286], [9.62997, 12.681038, 14.609145], [7.546845, 12.66796, 13.250149], [6.491696, 10.903424, 14.64747], [4.458242, 10.896482, 13.226278], [3.437945, 9.105004, 14.609901], [1.370196, 9.10545, 13.22796], [0.313091, 7.325434, 14.595652], [10.670946, 7.336145, 13.224798], [9.635952, 16.261248, 14.595592], [7.570398, 16.256449, 13.215952], [6.533284, 14.478068, 14.61231], [4.456361, 14.490085, 13.251355], [3.427319, 12.686845, 14.605645], [1.361718, 12.69685, 13.21855], [0.328605, 10.900465, 14.592345], [10.675277, 10.892572, 13.239626], [3.398414, 16.268331, 14.626553], [1.335551, 16.279895, 13.233166], [0.312351, 14.472933, 14.601455], [10.672463, 14.463401, 13.23011]]}}, "notes_on_the_results": {"warnings": ["One barrier is too near zero for this method to settle the type of alignment."]}, "run_times": ["r²SCAN+rVV10 relaxation of a free sheet in VASP, on 8×8 k-points (4 atoms): 1,652 s on 16 vCPUs (AMD EPYC).", "r²SCAN and HSE06 bands of a free sheet in VASP, on 12×10 k-points (4 atoms): 305 s on 16 vCPUs (AMD EPYC).", "r²SCAN bands of a free sheet with spin–orbit coupling in VASP, on 36×30 k-points (4 atoms): 1,364 s on 16 vCPUs (AMD EPYC).", "r²SCAN+rVV10 relaxation of a free sheet in VASP, on 9×9 k-points (2 atoms): 162 s on 16 vCPUs (AMD EPYC).", "r²SCAN and HSE06 bands of a free sheet in VASP, on 18×18 k-points (2 atoms): 73 s on 16 vCPUs (AMD EPYC).", "r²SCAN bands of a free sheet with spin–orbit coupling in VASP, on 36×36 k-points (2 atoms): 79 s on 16 vCPUs (AMD EPYC).", "r²SCAN+rVV10 search for the stack's spacing in VASP, on 2×2 k-points (88 atoms): 3,070 s on 60 vCPUs (Intel Xeon).", "r²SCAN+rVV10 relaxation of the stack in VASP, on 2×2 k-points (88 atoms): 2,248 s on 60 vCPUs (AMD EPYC).", "r²SCAN+rVV10 energy and dipole of the stack in VASP, on 2×2 k-points (88 atoms): 1,216 s on 60 vCPUs (Intel Xeon).", "r²SCAN+rVV10 energy and dipole of the stack's lower sheet in VASP, on 2×2 k-points (48 atoms): 881 s on 60 vCPUs (AMD EPYC).", "r²SCAN+rVV10 energy and dipole of the stack's upper sheet in VASP, on 2×2 k-points (40 atoms): 321 s on 60 vCPUs (AMD EPYC)."]}